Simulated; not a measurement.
{"material": "Ag(001) on VN(110) (rock salt structure)", "family": "metal films on conducting carbides and nitrides", "design": {"metal": "Ag(001)", "substrate": "VN(110)"}, "interface": "Ag(001) on VN(110) (rock salt structure)", "metal_structure": "fcc", "model": "A clean film on a clean face, at 0 K. It is strained to a common cell with at least six of its atoms to a layer, and never to a smaller one or a multiple of that, even where the two lattices match, so it usually meets the face at many different sites. The work of adhesion is the work to part them, or twice the metal's surface energy if that is less. The contact angle follows from it by the Young–Dupré equation.", "method": "r²SCAN+rVV10 with PAW at 450 eV, in the DFT code. The learned potential PET-MAD searched for the face's reconstruction and the film's placing, and DFT relaxed the lowest that it found, with the ceramic's lower half held and the film's outer layers rigid. There is no dipole correction. Each material's crystal and surface energy, and an insulator's band edges, were calculated once beforehand, and aren't among this design's timed runs.", "check_against_measurements": {"summary": "The work of adhesion was compared with published wetting, mostly read at second hand (Samsonov 1980, Xiao 1996, Nicholas 1998, Frage 2002, and others). Nearly all is of liquid drops, whose works were divided by 0.78, the median ratio of the liquids' measured tensions to the calculated surface energies. Only six pairs on these crystals were scored, too few for a verdict. Changes between Ag, Cu, Co and Ni on TiN were 0.89 J/m² off, against 1.68 for predicting none. The one change of substrate was 2.7 J/m² off, against a single doubtful angle for Co on ZrN, so the least change is supported only for a change of metal. On TiN and TiC, Ag, Cu, Co and Sn came out 0.5 to 1.2 J/m² too high. Pairs that reacted in the laboratory or were disputed were left out, though some are allowed here, such as Co on TiC. The angle was not scored, and the height is unchecked. Those six are all on the rock salt structure. Two that were found later, Cu on Mo₂C and Ag on Ti₂SnC, were missed by 0.1 and 0.2 J/m². The second was calculated to wet fully, so its value is just twice silver's surface energy. The other structures are unchecked, as are films of Sb, Bi and compounds.", "properties": {"work of adhesion": {"bar": "missed, with an error in a change of 1.30 J/m² where at most 0.45 was allowed, on 4 independent changes where 8 were needed", "least_change_taken_as_resolved": "1.5 J/m²"}}}, "caution": "Some of these results are doubtful; see the notes after them.", "work_of_adhesion_J_per_m2": 1.98, "work_to_part_J_per_m2": 1.98, "work_to_part_before_sides_relax_J_per_m2": 2.11, "work_to_part_by_PET_MAD_J_per_m2": 1.45, "given_back_as_sides_relax_J_per_m2": {"film": 0.04, "ceramic": 0.09}, "contact_angle_degrees": 58, "metal_surface_energy_J_per_m2": 1.29, "ceramic_surface_energy_mean_of_both_faces_J_per_m2": 2.5, "first_layer_above_highest_ceramic_atom_angstrom": 2.21, "first_layer_to_nearest_ceramic_atom": {"Ag–V": {"least_angstrom": 2.7, "mean_angstrom": 2.87, "film_atoms": 9, "film_atoms_near_the_least": 9, "near_means_within_angstrom": 0.35}, "Ag–N": {"least_angstrom": 2.22, "mean_angstrom": 2.71, "film_atoms": 9, "film_atoms_near_the_least": 3, "near_means_within_angstrom": 0.35}}, "in_the_top_angstrom_of_a_cell_of_the_bare_face": "1 N and 1 V", "area_angstrom2": 71.1, "film_principal_strains": [0.0043, -0.0532], "angle_as_laid_between_film_shortest_in_plane_bond_and_face_shortest_repeat_degrees": 19.5, "k_mesh": [3, 3, 1], "structure_relaxed_by_PET_MAD": {"cell_angstrom": [[-8.682, 0.0, 0.0], [-2.894, -8.185, 0.0], [0.0, 0.0, 27.04]], "elements": ["V", "V", "V", "V", "V", "V", "N", "N", "N", "N", "N", "N", "V", "V", "V", "V", "V", "V", "N", "N", "N", "N", "N", "N", "V", "V", "V", "V", "V", "V", "N", "N", "N", "N", "N", "N", "V", "V", "V", "V", "V", "V", "N", "N", "N", "N", "N", "N", "V", "V", "V", "V", "V", "V", "N", "N", "N", "N", "N", "N", "V", "V", "V", "V", "V", "V", "N", "N", "N", "N", "N", "N", "Ag", "Ag", "Ag", "Ag", "Ag", "Ag", "Ag", "Ag", "Ag", "Ag", "Ag", "Ag", "Ag", "Ag", "Ag", "Ag", "Ag", "Ag", "Ag", "Ag", "Ag", "Ag", "Ag", "Ag", "Ag", "Ag", "Ag", "Ag", "Ag", "Ag", "Ag", "Ag", "Ag", "Ag", "Ag", "Ag"], "positions_angstrom": [[-7.231, -2.046, 5.753], [-4.337, -2.046, 5.753], [-7.231, -6.138, 5.753], [-1.443, -2.046, 5.753], [-4.337, -6.138, 5.753], [-10.125, -6.138, 5.753], [-7.23, -4.092, 5.5], [-4.336, -4.092, 5.5], [-7.23, -8.184, 5.5], [-10.124, -4.092, 5.5], [-4.336, -8.184, 5.5], [-10.124, -8.184, 5.5], [-8.674, -4.096, 6.801], [-5.78, -4.096, 6.801], [-5.78, -0.004, 6.801], [-2.886, -4.096, 6.801], [-2.886, -0.004, 6.801], [-8.674, -0.004, 6.801], [-8.679, -2.05, 6.971], [-5.785, -2.05, 6.971], [-8.679, -6.142, 6.971], [-2.891, -2.05, 6.971], [-5.785, -6.142, 6.971], [-2.891, -6.142, 6.971], [-7.235, -2.046, 8.432], [-4.341, -2.046, 8.432], [-7.235, -6.139, 8.432], [-1.447, -2.046, 8.432], [-4.341, -6.139, 8.432], [-10.129, -6.139, 8.432], [-7.235, -4.093, 8.432], [-4.341, -4.093, 8.432], [-4.341, 0.0, 8.432], [-1.447, -4.093, 8.432], [-1.447, 0.0, 8.432], [-7.235, 0.0, 8.432], [-8.687, -3.978, 9.833], [-5.785, -3.97, 9.827], [-5.798, 0.187, 9.811], [-2.89, -3.96, 9.812], [-2.897, 0.178, 9.808], [-0.006, 0.194, 9.805], [-8.675, -1.949, 9.883], [-5.796, -1.947, 9.884], [-8.68, -6.033, 9.901], [-2.895, -1.951, 9.882], [-5.792, -6.034, 9.896], [-2.888, -6.029, 9.897], [-7.244, -1.957, 11.486], [-4.396, -1.964, 11.456], [-7.245, -6.055, 11.538], [-1.386, -1.962, 11.461], [-4.343, -6.062, 11.507], [-10.12, -6.055, 11.538], [-7.229, -4.006, 11.317], [-4.337, -4.008, 11.304], [-4.364, 0.093, 11.298], [-1.425, -4.006, 11.311], [-1.445, 0.09, 11.29], [-7.241, 0.096, 11.305], [-8.668, -3.935, 12.609], [-5.778, -3.937, 12.588], [-8.689, -8.131, 12.601], [-2.879, -3.926, 12.558], [-5.798, -8.126, 12.549], [-2.902, -8.102, 12.578], [-8.678, -1.928, 12.845], [-5.796, -1.948, 12.84], [-8.681, -6.041, 12.794], [-2.895, -1.94, 12.741], [-5.785, -6.043, 12.785], [-2.896, -6.036, 12.79], [-15.621, -4.878, 15.122], [-12.688, -4.573, 14.976], [-10.449, -6.991, 15.111], [-16.289, -7.738, 15.182], [-13.389, -7.397, 14.967], [-11.543, -9.639, 15.165], [-17.401, -10.424, 15.164], [-11.589, -1.884, 14.981], [-9.765, -4.149, 15.198], [-7.74, -3.195, 17.275], [-13.835, -4.015, 17.386], [-11.302, -5.107, 17.365], [-8.686, -5.943, 17.249], [-14.736, -6.724, 17.346], [-12.202, -7.814, 17.385], [-9.63, -8.678, 17.263], [-15.725, -9.493, 17.388], [-13.207, -10.524, 17.394], [-15.592, -5.014, 19.502], [-13.019, -5.923, 19.502], [-10.447, -6.832, 19.502], [-16.556, -7.742, 19.502], [-13.984, -8.651, 19.502], [-11.411, -9.561, 19.502], [-17.521, -10.47, 19.502], [-12.054, -3.194, 19.502], [-9.482, -4.104, 19.502], [-7.714, -3.194, 21.54], [-13.823, -4.104, 21.54], [-11.251, -5.013, 21.54], [-8.678, -5.923, 21.54], [-14.788, -6.832, 21.54], [-12.215, -7.742, 21.54], [-9.643, -8.651, 21.54], [-15.752, -9.561, 21.54], [-13.18, -10.47, 21.54]]}, "structure_relaxed_by_DFT": {"cell_angstrom": [[-8.682, 0.0, 0.0], [-2.894, -8.185, 0.0], [0.0, 0.0, 27.04]], "elements": ["V", "V", "V", "V", "V", "V", "N", "N", "N", "N", "N", "N", "V", "V", "V", "V", "V", "V", "N", "N", "N", "N", "N", "N", "V", "V", "V", "V", "V", "V", "N", "N", "N", "N", "N", "N", "V", "V", "V", "V", "V", "V", "N", "N", "N", "N", "N", "N", "V", "V", "V", "V", "V", "V", "N", "N", "N", "N", "N", "N", "V", "V", "V", "V", "V", "V", "N", "N", "N", "N", "N", "N", "Ag", "Ag", "Ag", "Ag", "Ag", "Ag", "Ag", "Ag", "Ag", "Ag", "Ag", "Ag", "Ag", "Ag", "Ag", "Ag", "Ag", "Ag", "Ag", "Ag", "Ag", "Ag", "Ag", "Ag", "Ag", "Ag", "Ag", "Ag", "Ag", "Ag", "Ag", "Ag", "Ag", "Ag", "Ag", "Ag"], "positions_angstrom": [[-7.231, -2.046, 5.753], [-4.337, -2.046, 5.753], [-7.231, -6.138, 5.753], [-1.443, -2.046, 5.753], [-4.337, -6.138, 5.753], [-10.125, -6.138, 5.753], [-7.23, -4.092, 5.5], [-4.336, -4.092, 5.5], [-7.23, -8.184, 5.5], [-10.124, -4.092, 5.5], [-4.336, -8.184, 5.5], [-10.124, -8.184, 5.5], [-8.674, -4.096, 6.801], [-5.78, -4.096, 6.801], [-5.78, -0.004, 6.801], [-2.886, -4.096, 6.801], [-2.886, -0.004, 6.801], [-8.674, -0.004, 6.801], [-8.679, -2.05, 6.971], [-5.785, -2.05, 6.971], [-8.679, -6.142, 6.971], [-2.891, -2.05, 6.971], [-5.785, -6.142, 6.971], [-2.891, -6.142, 6.971], [-7.235, -2.046, 8.432], [-4.341, -2.046, 8.432], [-7.235, -6.139, 8.432], [-1.447, -2.046, 8.432], [-4.341, -6.139, 8.432], [-10.129, -6.139, 8.432], [-7.235, -4.093, 8.432], [-4.341, -4.093, 8.432], [-4.341, 0.0, 8.432], [-1.447, -4.093, 8.432], [-1.447, 0.0, 8.432], [-7.235, 0.0, 8.432], [-8.687, -4.179, 9.838], [-5.78, -4.177, 9.842], [-5.789, 0.1, 9.834], [-2.887, -4.166, 9.826], [-2.899, 0.079, 9.815], [-0.0, 0.1, 9.838], [-8.674, -2.043, 9.858], [-5.794, -2.046, 9.858], [-8.682, -6.136, 9.909], [-2.894, -2.048, 9.861], [-5.793, -6.143, 9.906], [-2.885, -6.126, 9.906], [-7.236, -2.046, 11.408], [-4.385, -2.046, 11.394], [-7.228, -6.13, 11.56], [-1.399, -2.05, 11.401], [-4.339, -6.139, 11.51], [-10.115, -6.134, 11.564], [-7.226, -4.1, 11.332], [-4.335, -4.096, 11.321], [-4.368, 0.011, 11.314], [-1.415, -4.101, 11.325], [-1.449, 0.001, 11.31], [-7.239, 0.012, 11.329], [-8.663, -3.922, 12.614], [-5.774, -3.967, 12.599], [-8.69, -8.337, 12.6], [-2.873, -3.978, 12.564], [-5.805, -8.306, 12.546], [-2.906, -8.28, 12.586], [-8.675, -2.015, 12.837], [-5.794, -2.054, 12.833], [-8.671, -6.14, 12.734], [-2.894, -2.044, 12.734], [-5.774, -6.149, 12.737], [-2.895, -6.135, 12.743], [-15.649, -4.945, 15.058], [-12.721, -4.674, 14.925], [-10.548, -7.009, 15.038], [-16.367, -7.802, 15.132], [-13.482, -7.458, 14.908], [-11.592, -9.673, 15.135], [-17.45, -10.494, 15.128], [-11.657, -1.965, 14.952], [-9.791, -4.19, 15.143], [-7.782, -3.245, 17.206], [-13.871, -4.051, 17.314], [-11.324, -5.112, 17.297], [-8.73, -5.983, 17.181], [-14.788, -6.754, 17.273], [-12.24, -7.816, 17.309], [-9.675, -8.705, 17.18], [-15.77, -9.517, 17.334], [-13.235, -10.54, 17.339], [-15.628, -5.033, 19.4], [-13.055, -5.943, 19.4], [-10.483, -6.852, 19.4], [-16.592, -7.762, 19.4], [-14.02, -8.671, 19.4], [-11.448, -9.581, 19.4], [-17.557, -10.49, 19.4], [-12.091, -3.214, 19.4], [-9.518, -4.124, 19.4], [-7.75, -3.214, 21.437], [-13.859, -4.124, 21.437], [-11.287, -5.033, 21.437], [-8.714, -5.943, 21.437], [-14.824, -6.852, 21.437], [-12.251, -7.762, 21.437], [-9.679, -8.671, 21.437], [-15.788, -9.581, 21.437], [-13.216, -10.49, 21.437]]}, "notes_on_the_results": {"warnings": ["The first layer's atoms have moved sideways against one another by 0.7 Å in rms, so that layer has turned or rearranged under the rest of the film, and the results are for that structure. In PET-MAD this placing takes 1.45 J/m² to part, against a median of 1.44 for all 16."]}, "run_times": ["search of a film's placings with PET-MAD (108 atoms): 109 s on 16 vCPUs (AMD EPYC).", "r²SCAN+rVV10 relaxation of a slab, 5 runs (36 to 108 atoms): 18 to 475 s each on 16 vCPUs (AMD EPYC, Intel Xeon)."]}